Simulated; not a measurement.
{"formula": "Li2BaMnV2O8", "space_group": "P-3", "property": "Bader charges", "method": {"name": "r²SCAN+U (U = 1.7 eV on Mn and 1 eV on V), with Bader's analysis of the density", "program": "our DFT code", "known_error": "In our tests on over 100 crystals, our DFT code's and VASP's mean charges of an element differed by 0.01 e in the median, and by about 0.3 e at most, in perchlorates, where our DFT code's match a calculation with all the electrons."}, "notes": ["Sites are numbered by element in the order of the structure's list, and are given only where an element's atoms differ by 0.05 e or more.", "A Bader charge is not an oxidation state: in a salt it's usually smaller, and in an alloy it also counts how the atoms share the space.", "Our own script averages the atoms' charges, and gives any maximum of the density on a bond between two like atoms of a non-metal or metalloid to those atoms.", "The remaining notes are on the crystal's structure and ground state.", "In our tests on oxides of divalent Mn or Ni, the gap in r²SCAN with a U was mostly too narrow, by up to 1.8 eV.", "r²SCAN+U can choose the wrong magnetic order, or give one to a crystal that really has none."], "caution": "The crystal's structure or ground state is in some doubt; see the notes after the results.", "values": {"mean_charges_e": {"Li": 0.9, "Ba": 1.62, "Mn": 1.63, "V": 2.24, "O": -1.19}, "charges_of_unlike_sites_e": {"O1": -1.14, "O2": -1.21}, "mean_basin_volumes_Å3": {"Li": 3.1, "Ba": 22.6, "Mn": 9.7, "V": 7.5, "O": 15.1}}, "structure": {"cell": {"a": 5.264, "c": 7.277}, "sites": [["Li", "2d", "1/3", "2/3", 0.261], ["Ba", "1a", 0, 0, 0], ["Mn", "1b", 0, 0, 0.5], ["V", "2d", "1/3", "2/3", 0.7528], ["O", "2d", "1/3", "2/3", 0.9855], ["O", "6g", 0.0353, 0.3397, 0.6847]], "relaxed_in": "r²SCAN+U (U = 1.7 eV on Mn and 1 eV on V)", "starting_structure": "a measured one from the Crystallography Open Database"}, "ground_state": {"method": "r²SCAN+U", "program": "our DFT code", "energy_above_hull_meV_per_atom": 0, "magnetic_order": "antiferromagnetic", "kind_of_order_is_decided_in_this_method": false}, "notes_on_the_results": {"notes": ["The remaining notes are on the crystal's structure and ground state.", "The magnetic order is undecided, since the lowest states are too close to rank with confidence.", "The gap depends on the order: in r²SCAN+U and on the same k-points, another state, with a net moment of 5.0 μB per formula unit, has a gap that is 0.14 eV narrower."]}, "run_times": {"this_property": ["Our DFT code, r²SCAN+U single point with Bader charges (28 atoms, 144 k-points, spin-polarised): 54 s on 16 vCPUs (AMD EPYC)."]}}